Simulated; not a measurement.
{"material": "amorphous B₀.₉Ba₀.₁O₁.₂₄N₀.₁₄ on Ga₂AsSb", "family": "amorphous insulators on silicon, germanium and other cubic channels", "design": {"channel": "Ga2AsSb", "host": "B", "guest": "Ba", "share": 0.1, "nitrogen": 0.1}, "what": "one periodic stack of amorphous B₀.₉Ba₀.₁O₁.₂₄N₀.₁₄ and Ga₂AsSb(001), with two interfaces", "formula": "Ba8Ga48As20B68N12O104Sb20", "method": "A stack is periodic, with two abrupt interfaces on Ga₂AsSb(001), and has no native oxide, interlayer, hydrogen or fixed charge. Both of the channel's faces end in Ga. The insulator has just enough extra anions to take the electrons of the faces' cut bonds. The channel is an unstrained, ordered cell of eight atoms, and not a random alloy. The insulator was melted and quenched between the faces by the learned potential PET-MAD, with every mass set to 25 u, under restraints that keep the channel whole, its back bonds free of anions, the anions apart and the film unpolarised. Then r²SCAN relaxed it for up to about eight steps at one k-point, with the channel's inner planes held, and lined up the two sides by the potentials at their atoms. The insulator's edges are medians over 6 cells of the glass alone, which PET-MAD quenched and r²SCAN relaxed. They are from PBE0 with 1/ε∞ of exact exchange, in one snapshot of PET-MAD's zero-point and 300 K vibrations. The channel's edges are HSE06's at r²SCAN's lattice, with the valence edge raised as spin–orbit coupling raises r²SCAN's. The code is our DFT code, but for the channel's lattice and spin–orbit shift and the glass's ε∞, which are VASP's.", "check_against_measurements": {"summary": "This method failed its check, against internal photoemission from one group on 12 channels and photoemission from seven groups on silicon. Between channels, a change in the insulator's conduction edge over the channel's valence edge was 0.68 eV off (root mean square), where 0.5 was allowed and predicting no change gives 0.70. A change of insulator was 0.69 eV off for electrons, against 0.64, and 0.87 for holes, against 0.92. Without silica, both were about twice as far off as predicting no change. Against internal photoemission, the conduction edges of insulators other than silica lay 0.5 eV too low on silicon, on average, and 0.5 eV too high on germanium. Barriers for holes were 0.7 eV too high on average, and Al₂O₃'s and HfO₂'s on silicon 0.9 to 2.3 eV too high. Nine of the alloy channels weren't compared, SiGe among them. The channel's gap, which the barrier for electrons subtracts, is unchecked, as are the density, the permittivity and the bonds.", "properties": {}}, "caveats": ["The potential feels no long-range field, and it sets where the ions near the interface end up, and so the interface's dipole. Melting eight pairs again in r²SCAN moved their mean barriers by up to 0.7 eV, and the standard errors leave that out.", "A stack has a gap if r²SCAN gives it over 0.3 eV at its one k-point. The others are averaged in, and the mean is unsound if they are the majority.", "By our own rule, a cell is partly crystallised if its cations' strongest Bragg peak is over half a perfect crystal's. Glassy ones have 0.15 to 0.4 of it, and some lie between.", "The hybrid's gaps of these glasses can miss those of real films by about 2 eV either way. Silica's is 9.9 eV against a measured 8.9 (Afanas'ev and Stesmans, 2000)."], "this_stack": {"electron_barrier_ev": 3.326, "hole_barrier_ev": 4.387, "r2scan_gap_at_one_k_point_ev": 1.329}, "mean_of_all_stacks": {"electron_barrier_ev": 3.363, "hole_barrier_ev": 4.351, "percent_with_a_gap": 100.0}, "partly_crystallised": false, "strongest_bragg_peak_of_the_cations": 0.122, "mean_atom_of_the_channel_faces": {"bonds_to_insulator_anions": 2.188, "bonds_to_insulator_cations": 0.125, "bonds_along_the_face": 0.0, "share_with_under_four_bonds": 0.0}, "largest_force_left_ev_angstrom": 0.176, "quench_ps": 14.1, "structure_from_learned_potential": {"lattice_angstrom": [[11.814, 0.0, 0.0], [0.0, 11.814, 0.0], [0.0, 0.0, 37.564]], "sites_fractional": [["Ga", 0.0097, 0.9948, 0.3887], ["Ga", 0.1824, 0.2347, 0.3962], ["Ga", 0.0271, 0.4876, 0.3974], ["Ga", 0.2461, 0.7359, 0.3954], ["Ga", 0.532, 0.0258, 0.3939], ["Ga", 0.7371, 0.266, 0.3887], ["Ga", 0.5106, 0.4642, 0.3877], ["Ga", 0.7937, 0.7975, 0.3903], ["As", 0.1254, 0.3762, 0.349], ["Sb", 0.3625, 0.128, 0.36], ["As", 0.1366, 0.8697, 0.3539], ["Sb", 0.3863, 0.6207, 0.3559], ["As", 0.6237, 0.3655, 0.3448], ["Sb", 0.8762, 0.1317, 0.3533], ["As", 0.6351, 0.8856, 0.3553], ["Sb", 0.8735, 0.6134, 0.3589], ["Ga", 0.0087, 0.2504, 0.3127], ["Ga", 0.2456, 0.0, 0.3158], ["Ga", 0.007, 0.7443, 0.3172], ["Ga", 0.248, 0.5059, 0.3139], ["Ga", 0.4969, 0.2386, 0.3139], ["Ga", 0.7446, 0.0079, 0.3137], ["Ga", 0.5127, 0.7521, 0.3161], ["Ga", 0.7416, 0.5034, 0.3137], ["As", 0.125, 0.125, 0.2752], ["Sb", 0.375, 0.375, 0.2752], ["As", 0.125, 0.625, 0.2752], ["Sb", 0.375, 0.875, 0.2752], ["As", 0.625, 0.125, 0.2752], ["Sb", 0.875, 0.375, 0.2752], ["As", 0.625, 0.625, 0.2752], ["Sb", 0.875, 0.875, 0.2752], ["Ga", 0.0087, 0.0, 0.2359], ["Ga", 0.2413, 0.25, 0.2359], ["Ga", 0.0087, 0.5, 0.2359], ["Ga", 0.2413, 0.75, 0.2359], ["Ga", 0.5087, 0.0, 0.2359], ["Ga", 0.7413, 0.25, 0.2359], ["Ga", 0.5087, 0.5, 0.2359], ["Ga", 0.7413, 0.75, 0.2359], ["As", 0.125, 0.375, 0.1966], ["Sb", 0.375, 0.125, 0.1966], ["As", 0.125, 0.875, 0.1966], ["Sb", 0.375, 0.625, 0.1966], ["As", 0.625, 0.375, 0.1966], ["Sb", 0.875, 0.125, 0.1966], ["As", 0.625, 0.875, 0.1966], ["Sb", 0.875, 0.625, 0.1966], ["Ga", 0.0087, 0.25, 0.1572], ["Ga", 0.2413, 0.0, 0.1572], ["Ga", 0.0087, 0.75, 0.1572], ["Ga", 0.2413, 0.5, 0.1572], ["Ga", 0.5087, 0.25, 0.1572], ["Ga", 0.7413, 0.0, 0.1572], ["Ga", 0.5087, 0.75, 0.1572], ["Ga", 0.7413, 0.5, 0.1572], ["As", 0.125, 0.125, 0.1179], ["Sb", 0.375, 0.375, 0.1179], ["As", 0.125, 0.625, 0.1179], ["Sb", 0.375, 0.875, 0.1179], ["As", 0.625, 0.125, 0.1179], ["Sb", 0.875, 0.375, 0.1179], ["As", 0.625, 0.625, 0.1179], ["Sb", 0.875, 0.875, 0.1179], ["Ga", 0.008, 0.0033, 0.08], ["Ga", 0.2482, 0.2434, 0.0794], ["Ga", 0.0101, 0.5038, 0.0784], ["Ga", 0.2434, 0.7446, 0.0789], ["Ga", 0.5077, 0.0011, 0.0785], ["Ga", 0.7487, 0.243, 0.0778], ["Ga", 0.515, 0.4955, 0.077], ["Ga", 0.7434, 0.7437, 0.0772], ["As", 0.1408, 0.3799, 0.0447], ["Sb", 0.3759, 0.1201, 0.0373], ["As", 0.1104, 0.8678, 0.044], ["Sb", 0.3918, 0.6344, 0.0398], ["As", 0.6349, 0.357, 0.0367], ["Sb", 0.8911, 0.127, 0.0355], ["As", 0.6269, 0.8776, 0.0404], ["Sb", 0.8683, 0.6102, 0.0362], ["Ga", 0.0309, 0.2707, 0.0026], ["Ga", 0.2422, 0.9694, 0.0071], ["Ga", 0.969, 0.7768, 0.0024], ["Ga", 0.2653, 0.495, 0.0052], ["Ga", 0.5423, 0.2089, 0.9971], ["Ga", 0.7414, 0.0006, 0.0022], ["Ga", 0.5311, 0.7504, 0.9968], ["Ga", 0.7863, 0.4303, 0.9947], ["B", 0.4596, 0.5203, 0.7255], ["B", 0.9882, 0.6611, 0.6268], ["B", 0.8769, 0.8736, 0.7085], ["B", 0.0462, 0.4415, 0.4987], ["O", 0.3249, 0.7824, 0.4346], ["B", 0.1598, 0.3527, 0.4518], ["N", 0.9486, 0.3671, 0.5033], ["B", 0.407, 0.7371, 0.8543], ["B", 0.6317, 0.0275, 0.8235], ["B", 0.1946, 0.2669, 0.9384], ["O", 0.628, 0.5234, 0.6541], ["O", 0.9876, 0.0981, 0.8413], ["B", 0.5316, 0.806, 0.4938], ["O", 0.7847, 0.722, 0.939], ["B", 0.3617, 0.3593, 0.4388], ["O", 0.5992, 0.0318, 0.7841], ["B", 0.8669, 0.4184, 0.5235], ["O", 0.8829, 0.1007, 0.7515], ["O", 0.9308, 0.0215, 0.4364], ["B", 0.6878, 0.5903, 0.6735], ["B", 0.1276, 0.0396, 0.6325], ["N", 0.5513, 0.5337, 0.8562], ["B", 0.8243, 0.1965, 0.7584], ["O", 0.4018, 0.7228, 0.8907], ["B", 0.0752, 0.0846, 0.5103], ["O", 0.049, 0.2294, 0.7973], ["O", 0.0172, 0.9959, 0.895], ["O", 0.42, 0.2215, 0.7096], ["O", 0.8514, 0.5943, 0.8488], ["B", 0.0409, 0.1152, 0.808], ["O", 0.6954, 0.4291, 0.4759], ["O", 0.0808, 0.0307, 0.7894], ["B", 0.7121, 0.8452, 0.4689], ["O", 0.191, 0.4509, 0.7148], ["O", 0.8743, 0.2959, 0.7715], ["B", 0.7916, 0.6029, 0.8171], ["O", 0.0854, 0.4203, 0.8632], ["B", 0.2082, 0.3661, 0.6867], ["O", 0.9196, 0.5914, 0.6156], ["O", 0.8419, 0.0787, 0.9175], ["O", 0.1393, 0.6269, 0.4104], ["N", 0.0896, 0.2942, 0.9556], ["O", 0.3414, 0.8635, 0.9901], ["O", 0.5597, 0.4335, 0.5802], ["O", 0.9419, 0.8306, 0.5359], ["O", 0.9879, 0.4397, 0.9195], ["B", 0.6473, 0.1158, 0.7682], ["B", 0.5881, 0.6367, 0.8348], ["O", 0.6588, 0.6664, 0.987], ["O", 0.1727, 0.0527, 0.8583], ["O", 0.7345, 0.7013, 0.6645], ["O", 0.6035, 0.8096, 0.4647], ["B", 0.7228, 0.6471, 0.9588], ["O", 0.5176, 0.5834, 0.748], ["B", 0.9697, 0.2446, 0.4937], ["O", 0.1589, 0.5762, 0.9796], ["B", 0.9034, 0.9024, 0.4413], ["O", 0.0099, 0.1772, 0.5206], ["O", 0.7199, 0.8715, 0.5678], ["O", 0.4925, 0.4094, 0.7164], ["B", 0.8299, 0.9127, 0.6433], ["O", 0.1538, 0.268, 0.6986], ["O", 0.9632, 0.2088, 0.4599], ["O", 0.5312, 0.0395, 0.4435], ["O", 0.5124, 0.7273, 0.836], ["B", 0.6056, 0.4319, 0.4988], ["O", 0.0887, 0.1174, 0.414], ["O", 0.2608, 0.2927, 0.4432], ["O", 0.3168, 0.7639, 0.835], ["O", 0.6369, 0.1577, 0.4088], ["O", 0.3812, 0.4065, 0.9873], ["O", 0.0461, 0.5432, 0.5159], ["N", 0.7641, 0.8537, 0.5036], ["B", 0.9712, 0.313, 0.7914], ["B", 0.7798, 0.692, 0.6988], ["O", 0.9447, 0.9281, 0.7315], ["B", 0.6921, 0.4347, 0.9373], ["B", 0.4764, 0.7036, 0.9189], ["O", 0.5323, 0.5252, 0.4981], ["O", 0.4008, 0.4105, 0.4686], ["O", 0.9466, 0.8544, 0.4733], ["B", 0.9056, 0.992, 0.9103], ["O", 0.2538, 0.9795, 0.9117], ["B", 0.2674, 0.0356, 0.8788], ["O", 0.7161, 0.3392, 0.9543], ["B", 0.962, 0.5308, 0.7866], ["O", 0.1684, 0.0283, 0.9685], ["O", 0.8018, 0.469, 0.5435], ["O", 0.2427, 0.5899, 0.758], ["O", 0.6155, 0.2094, 0.47], ["O", 0.8477, 0.8713, 0.979], ["O", 0.0909, 0.0599, 0.4757], ["O", 0.4658, 0.2549, 0.9555], ["O", 0.9847, 0.7476, 0.8432], ["B", 0.1558, 0.5626, 0.7809], ["O", 0.8551, 0.5737, 0.7857], ["O", 0.5675, 0.6295, 0.9142], ["B", 0.8334, 0.8261, 0.9447], ["B", 0.0578, 0.0527, 0.8664], ["B", 0.0502, 0.807, 0.5466], ["O", 0.3613, 0.5621, 0.7091], ["N", 0.5217, 0.3462, 0.8191], ["B", 0.0842, 0.6192, 0.4431], ["B", 0.1534, 0.6815, 0.9662], ["N", 0.397, 0.1705, 0.8119], ["Ba", 0.1513, 0.7888, 0.8878], ["B", 0.6858, 0.8558, 0.533], ["O", 0.1254, 0.0166, 0.5347], ["B", 0.3799, 0.3328, 0.9598], ["O", 0.0179, 0.5979, 0.8834], ["O", 0.4102, 0.3172, 0.7663], ["B", 0.0185, 0.1042, 0.4488], ["B", 0.2073, 0.0555, 0.9365], ["O", 0.6395, 0.0958, 0.9789], ["B", 0.8881, 0.8475, 0.5042], ["O", 0.5735, 0.8322, 0.5272], ["B", 0.4403, 0.3074, 0.7302], ["O", 0.4036, 0.364, 0.406], ["B", 0.1101, 0.1646, 0.6864], ["O", 0.105, 0.932, 0.6462], ["B", 0.6904, 0.4358, 0.4389], ["O", 0.048, 0.5932, 0.7717], ["B", 0.4439, 0.2719, 0.8], ["B", 0.5795, 0.5358, 0.8933], ["O", 0.6046, 0.4982, 0.4246], ["Ba", 0.4141, 0.7448, 0.7737], ["O", 0.0603, 0.7361, 0.6386], ["B", 0.5955, 0.1345, 0.4432], ["B", 0.0041, 0.3753, 0.9492], ["O", 0.8466, 0.7627, 0.7174], ["N", 0.7028, 0.2015, 0.7552], ["O", 0.7382, 0.5856, 0.7088], ["B", 0.03, 0.483, 0.8891], ["B", 0.9674, 0.0501, 0.7293], ["O", 0.8322, 0.925, 0.6793], ["O", 0.9216, 0.8731, 0.6247], ["B", 0.3443, 0.7884, 0.9631], ["B", 0.032, 0.853, 0.635], ["B", 0.3772, 0.7225, 0.4601], ["O", 0.2681, 0.3836, 0.6582], ["Ba", 0.6522, 0.1618, 0.9119], ["O", 0.2866, 0.3374, 0.9368], ["B", 0.4356, 0.1032, 0.8396], ["B", 0.5353, 0.4335, 0.8383], ["Ba", 0.8971, 0.8945, 0.8023], ["O", 0.112, 0.7205, 0.5337], ["O", 0.0946, 0.8693, 0.5746], ["O", 0.373, 0.0521, 0.8668], ["B", 0.9491, 0.6519, 0.8577], ["O", 0.0555, 0.7425, 0.9626], ["O", 0.1386, 0.0538, 0.5964], ["N", 0.4562, 0.7566, 0.9517], ["O", 0.9365, 0.8528, 0.4066], ["N", 0.5908, 0.3333, 0.5219], ["O", 0.3862, 0.6052, 0.4588], ["O", 0.7356, 0.9476, 0.626], ["O", 0.1261, 0.6712, 0.4731], ["O", 0.0892, 0.3542, 0.4237], ["O", 0.9941, 0.5487, 0.4428], ["B", 0.6065, 0.1361, 0.5637], ["N", 0.6804, 0.6337, 0.8127], ["B", 0.1185, 0.9822, 0.5691], ["O", 0.567, 0.234, 0.5788], ["O", 0.2495, 0.7318, 0.9501], ["Ba", 0.2412, 0.1502, 0.756], ["B", 0.0897, 0.4487, 0.8279], ["Ba", 0.6771, 0.4401, 0.7629], ["O", 0.6232, 0.1286, 0.5276], ["O", 0.7466, 0.5303, 0.9515], ["B", 0.5706, 0.3413, 0.5606], ["O", 0.6295, 0.0468, 0.5852], ["O", 0.4234, 0.7759, 0.4897], ["O", 0.5511, 0.0729, 0.8456], ["O", 0.2098, 0.1629, 0.9228], ["N", 0.0487, 0.0987, 0.7096], ["B", 0.6088, 0.223, 0.5062], ["B", 0.4424, 0.5181, 0.475], ["O", 0.7741, 0.8714, 0.4389], ["O", 0.1776, 0.5105, 0.8131], ["Ba", 0.4671, 0.3482, 0.645], ["B", 0.0939, 0.6447, 0.5068], ["B", 0.6961, 0.9554, 0.592], ["O", 0.7299, 0.988, 0.8317], ["O", 0.6253, 0.4389, 0.9075], ["O", 0.7704, 0.3767, 0.4204], ["O", 0.1454, 0.4012, 0.4839], ["Ba", 0.7003, 0.5931, 0.5906], ["N", 0.9943, 0.4254, 0.8041], ["O", 0.931, 0.3833, 0.9789], ["B", 0.2613, 0.5323, 0.7253], ["O", 0.8754, 0.8781, 0.9155], ["O", 0.1447, 0.1325, 0.6523]]}, "structure_after_r2scan": {"lattice_angstrom": [[11.814, 0.0, 0.0], [0.0, 11.814, 0.0], [0.0, 0.0, 37.564]], "sites_fractional": [["Ga", 0.005, 0.0009, 0.3873], ["Ga", 0.1832, 0.2389, 0.3925], ["Ga", 0.0051, 0.509, 0.4001], ["Ga", 0.2358, 0.7376, 0.3955], ["Ga", 0.5262, 0.0266, 0.3933], ["Ga", 0.7322, 0.2685, 0.3898], ["Ga", 0.5039, 0.4657, 0.3874], ["Ga", 0.7866, 0.8068, 0.3896], ["As", 0.1158, 0.3854, 0.3502], ["Sb", 0.3593, 0.128, 0.3596], ["As", 0.132, 0.8719, 0.3541], ["Sb", 0.3797, 0.6222, 0.3567], ["As", 0.62, 0.3666, 0.3452], ["Sb", 0.8725, 0.1378, 0.3535], ["As", 0.63, 0.8898, 0.3545], ["Sb", 0.8651, 0.6219, 0.3585], ["Ga", 0.0105, 0.253, 0.3129], ["Ga", 0.2446, 0.9995, 0.3153], ["Ga", 0.0064, 0.7454, 0.3166], ["Ga", 0.2458, 0.5029, 0.3142], ["Ga", 0.4955, 0.2377, 0.3136], ["Ga", 0.7447, 0.0096, 0.3135], ["Ga", 0.5092, 0.7501, 0.3159], ["Ga", 0.74, 0.502, 0.3135], ["As", 0.125, 0.125, 0.2752], ["Sb", 0.375, 0.375, 0.2752], ["As", 0.125, 0.625, 0.2752], ["Sb", 0.375, 0.875, 0.2752], ["As", 0.625, 0.125, 0.2752], ["Sb", 0.875, 0.375, 0.2752], ["As", 0.625, 0.625, 0.2752], ["Sb", 0.875, 0.875, 0.2752], ["Ga", 0.0087, 0.0, 0.2359], ["Ga", 0.2413, 0.25, 0.2359], ["Ga", 0.0087, 0.5, 0.2359], ["Ga", 0.2413, 0.75, 0.2359], ["Ga", 0.5087, 0.0, 0.2359], ["Ga", 0.7413, 0.25, 0.2359], ["Ga", 0.5087, 0.5, 0.2359], ["Ga", 0.7413, 0.75, 0.2359], ["As", 0.125, 0.375, 0.1966], ["Sb", 0.375, 0.125, 0.1966], ["As", 0.125, 0.875, 0.1966], ["Sb", 0.375, 0.625, 0.1966], ["As", 0.625, 0.375, 0.1966], ["Sb", 0.875, 0.125, 0.1966], ["As", 0.625, 0.875, 0.1966], ["Sb", 0.875, 0.625, 0.1966], ["Ga", 0.0087, 0.25, 0.1572], ["Ga", 0.2413, 0.0, 0.1572], ["Ga", 0.0087, 0.75, 0.1572], ["Ga", 0.2413, 0.5, 0.1572], ["Ga", 0.5087, 0.25, 0.1572], ["Ga", 0.7413, 0.0, 0.1572], ["Ga", 0.5087, 0.75, 0.1572], ["Ga", 0.7413, 0.5, 0.1572], ["As", 0.125, 0.125, 0.1179], ["Sb", 0.375, 0.375, 0.1179], ["As", 0.125, 0.625, 0.1179], ["Sb", 0.375, 0.875, 0.1179], ["As", 0.625, 0.125, 0.1179], ["Sb", 0.875, 0.375, 0.1179], ["As", 0.625, 0.625, 0.1179], ["Sb", 0.875, 0.875, 0.1179], ["Ga", 0.0059, 0.0047, 0.0801], ["Ga", 0.247, 0.244, 0.0796], ["Ga", 0.008, 0.505, 0.0786], ["Ga", 0.2423, 0.7465, 0.0791], ["Ga", 0.5041, 0.0034, 0.0782], ["Ga", 0.7472, 0.2444, 0.0779], ["Ga", 0.5143, 0.4968, 0.0775], ["Ga", 0.7415, 0.7444, 0.0772], ["As", 0.1383, 0.3805, 0.0449], ["Sb", 0.3682, 0.1187, 0.0361], ["As", 0.1063, 0.8668, 0.0441], ["Sb", 0.3921, 0.6376, 0.0404], ["As", 0.6305, 0.3596, 0.0375], ["Sb", 0.8896, 0.1292, 0.0351], ["As", 0.6227, 0.8786, 0.0403], ["Sb", 0.8656, 0.6106, 0.0358], ["Ga", 0.0255, 0.2747, 0.0027], ["Ga", 0.2345, 0.9665, 0.0058], ["Ga", 0.9655, 0.7778, 0.0028], ["Ga", 0.2632, 0.4978, 0.0074], ["Ga", 0.5324, 0.2164, 0.9989], ["Ga", 0.7319, 0.0102, 0.004], ["Ga", 0.5246, 0.7544, 0.9961], ["Ga", 0.7795, 0.4342, 0.9954], ["B", 0.441, 0.5465, 0.7189], ["B", 0.9564, 0.6801, 0.6214], ["B", 0.8641, 0.8766, 0.7013], ["B", 0.0392, 0.4467, 0.5011], ["O", 0.3125, 0.79, 0.4344], ["B", 0.1369, 0.3718, 0.4489], ["N", 0.9543, 0.3599, 0.5083], ["B", 0.3882, 0.7369, 0.8541], ["B", 0.5989, 0.0382, 0.8108], ["B", 0.1925, 0.2736, 0.9416], ["O", 0.6185, 0.5156, 0.6508], ["O", 0.9587, 0.0909, 0.8365], ["B", 0.5169, 0.8197, 0.4912], ["O", 0.7826, 0.7275, 0.9384], ["B", 0.3443, 0.3672, 0.4365], ["O", 0.5556, 0.049, 0.7724], ["B", 0.869, 0.3938, 0.5306], ["O", 0.851, 0.1037, 0.7447], ["O", 0.9285, 0.0331, 0.4358], ["B", 0.6782, 0.5862, 0.6692], ["B", 0.0875, 0.0647, 0.6276], ["N", 0.5438, 0.538, 0.8557], ["B", 0.7946, 0.2015, 0.7513], ["O", 0.3888, 0.7234, 0.8905], ["B", 0.0795, 0.0738, 0.5078], ["O", 0.0158, 0.2286, 0.7941], ["O", 0.0013, 0.0166, 0.8937], ["O", 0.3903, 0.2423, 0.7099], ["O", 0.8303, 0.6001, 0.8445], ["B", 0.0125, 0.1135, 0.8035], ["O", 0.6812, 0.4326, 0.4779], ["O", 0.0572, 0.0328, 0.7843], ["B", 0.6964, 0.8648, 0.4662], ["O", 0.182, 0.4502, 0.7205], ["O", 0.8455, 0.2986, 0.7661], ["B", 0.769, 0.6066, 0.8131], ["O", 0.0434, 0.4098, 0.8623], ["B", 0.1881, 0.3803, 0.688], ["O", 0.8877, 0.6055, 0.6137], ["O", 0.8149, 0.0741, 0.9146], ["O", 0.1262, 0.6367, 0.4144], ["N", 0.0809, 0.2968, 0.9547], ["O", 0.3343, 0.8573, 0.9913], ["O", 0.5205, 0.4382, 0.5772], ["O", 0.9161, 0.8512, 0.5358], ["O", 0.9776, 0.4505, 0.9215], ["B", 0.6109, 0.1288, 0.7566], ["B", 0.5704, 0.6409, 0.8332], ["O", 0.654, 0.6737, 0.9857], ["O", 0.147, 0.0889, 0.8558], ["O", 0.7064, 0.7037, 0.6616], ["O", 0.5897, 0.8226, 0.4623], ["B", 0.7194, 0.653, 0.958], ["O", 0.5169, 0.6115, 0.7346], ["B", 0.98, 0.2416, 0.4957], ["O", 0.1533, 0.5778, 0.9827], ["B", 0.8945, 0.9161, 0.4404], ["O", 0.0178, 0.1653, 0.5208], ["O", 0.6979, 0.9081, 0.5643], ["O", 0.4614, 0.4328, 0.71], ["B", 0.802, 0.9231, 0.6364], ["O", 0.1269, 0.2826, 0.696], ["O", 0.9766, 0.2147, 0.4614], ["O", 0.5211, 0.0426, 0.4431], ["O", 0.4938, 0.7293, 0.8352], ["B", 0.5855, 0.4339, 0.4981], ["O", 0.0876, 0.1253, 0.4127], ["O", 0.2365, 0.3104, 0.4384], ["O", 0.2969, 0.7609, 0.8351], ["O", 0.632, 0.1579, 0.409], ["O", 0.3822, 0.412, 0.99], ["O", 0.0326, 0.5475, 0.5192], ["N", 0.7446, 0.8796, 0.5013], ["B", 0.9395, 0.3131, 0.7874], ["B", 0.7705, 0.6911, 0.6925], ["O", 0.9261, 0.9344, 0.7255], ["B", 0.6871, 0.4417, 0.937], ["B", 0.4673, 0.7075, 0.9176], ["O", 0.5135, 0.528, 0.4971], ["O", 0.381, 0.4156, 0.4671], ["O", 0.9309, 0.8689, 0.4735], ["B", 0.892, 0.9975, 0.9093], ["O", 0.2323, 0.9932, 0.9047], ["B", 0.2439, 0.0565, 0.8734], ["O", 0.7092, 0.346, 0.9542], ["B", 0.9387, 0.5316, 0.7852], ["O", 0.161, 0.0084, 0.9646], ["O", 0.7964, 0.4274, 0.5516], ["O", 0.2242, 0.5907, 0.7639], ["O", 0.6043, 0.2107, 0.4703], ["O", 0.8476, 0.8706, 0.9799], ["O", 0.0962, 0.0554, 0.4732], ["O", 0.4594, 0.2623, 0.9562], ["O", 0.9606, 0.7572, 0.8438], ["B", 0.1344, 0.5633, 0.7853], ["O", 0.8319, 0.5738, 0.7818], ["O", 0.5613, 0.637, 0.9126], ["B", 0.8348, 0.8287, 0.9457], ["B", 0.0338, 0.0679, 0.8633], ["B", 0.0178, 0.8192, 0.548], ["O", 0.3318, 0.5898, 0.7129], ["N", 0.517, 0.3525, 0.8171], ["B", 0.0659, 0.6365, 0.4465], ["B", 0.1481, 0.6796, 0.9672], ["N", 0.3741, 0.1951, 0.8068], ["Ba", 0.1205, 0.7965, 0.8926], ["B", 0.6645, 0.8852, 0.5301], ["O", 0.1216, 0.9977, 0.5324], ["B", 0.3757, 0.3414, 0.9618], ["O", 0.9954, 0.5971, 0.8799], ["O", 0.4063, 0.3522, 0.7642], ["B", 0.0236, 0.1091, 0.4472], ["B", 0.2019, 0.0561, 0.9351], ["O", 0.6309, 0.1044, 0.9806], ["B", 0.8665, 0.8681, 0.503], ["O", 0.5541, 0.8558, 0.5243], ["B", 0.4165, 0.3336, 0.7277], ["O", 0.3952, 0.365, 0.4051], ["B", 0.0767, 0.183, 0.6829], ["O", 0.0567, 0.9599, 0.6395], ["B", 0.679, 0.4367, 0.4405], ["O", 0.0284, 0.5993, 0.7755], ["B", 0.4309, 0.2928, 0.7966], ["B", 0.5736, 0.5422, 0.8926], ["O", 0.593, 0.498, 0.4258], ["Ba", 0.3971, 0.7506, 0.7723], ["O", 0.0262, 0.7603, 0.6293], ["B", 0.5866, 0.1365, 0.4429], ["B", 0.9967, 0.3803, 0.9498], ["O", 0.8385, 0.7639, 0.71], ["N", 0.6749, 0.2118, 0.7456], ["O", 0.7466, 0.5782, 0.7012], ["B", 0.0049, 0.4834, 0.8883], ["B", 0.9413, 0.0571, 0.7242], ["O", 0.8197, 0.926, 0.6722], ["O", 0.8839, 0.894, 0.6128], ["B", 0.3372, 0.786, 0.9632], ["B", 0.0019, 0.8785, 0.6183], ["B", 0.364, 0.7272, 0.4591], ["O", 0.2445, 0.4082, 0.6598], ["Ba", 0.6301, 0.1705, 0.9139], ["O", 0.2777, 0.3526, 0.9408], ["B", 0.4113, 0.1196, 0.8326], ["B", 0.5303, 0.4384, 0.8373], ["Ba", 0.8748, 0.8915, 0.7969], ["O", 0.0788, 0.7294, 0.5386], ["O", 0.058, 0.886, 0.5787], ["O", 0.3483, 0.0715, 0.8603], ["B", 0.9274, 0.6565, 0.8553], ["O", 0.0493, 0.7395, 0.9625], ["O", 0.116, 0.0759, 0.5915], ["N", 0.4488, 0.7593, 0.9507], ["O", 0.9282, 0.8614, 0.407], ["N", 0.5633, 0.3353, 0.5206], ["O", 0.3702, 0.6099, 0.4573], ["O", 0.6982, 0.9594, 0.625], ["O", 0.1076, 0.6847, 0.4777], ["O", 0.0593, 0.3792, 0.4237], ["O", 0.9694, 0.5769, 0.4454], ["B", 0.559, 0.141, 0.5633], ["N", 0.6577, 0.6377, 0.8087], ["B", 0.1009, 0.9935, 0.5676], ["O", 0.5134, 0.2395, 0.5762], ["O", 0.2427, 0.729, 0.9502], ["Ba", 0.2119, 0.1751, 0.7534], ["B", 0.0563, 0.4403, 0.8275], ["Ba", 0.6531, 0.4521, 0.7562], ["O", 0.5893, 0.1309, 0.5283], ["O", 0.742, 0.5365, 0.9509], ["B", 0.5297, 0.3448, 0.5578], ["O", 0.5776, 0.0565, 0.5873], ["O", 0.4124, 0.7781, 0.4887], ["O", 0.5233, 0.0764, 0.8355], ["O", 0.2248, 0.1681, 0.9305], ["N", 0.0234, 0.1136, 0.7068], ["B", 0.5853, 0.2246, 0.5058], ["B", 0.4245, 0.5222, 0.4737], ["O", 0.7621, 0.8891, 0.4371], ["O", 0.1488, 0.5021, 0.816], ["Ba", 0.4376, 0.3569, 0.641], ["B", 0.0725, 0.6529, 0.5104], ["B", 0.6577, 0.9738, 0.5912], ["O", 0.6984, 0.9952, 0.8153], ["O", 0.62, 0.4459, 0.9071], ["O", 0.7605, 0.3768, 0.4231], ["O", 0.1339, 0.418, 0.4821], ["Ba", 0.6753, 0.5801, 0.586], ["N", 0.9661, 0.4229, 0.8012], ["O", 0.9251, 0.3863, 0.98], ["B", 0.2428, 0.5402, 0.7304], ["O", 0.8821, 0.882, 0.9171], ["O", 0.0964, 0.1603, 0.6468]]}, "definitions": "The barrier for holes is the channel's valence edge less the insulator's, and that for electrons is the insulator's conduction edge less the channel's. By our own rule, the glass's valence edge passes over one filled level for every 20 anions, which in oxides usually puts it 0.2 to 0.7 eV under the highest, and with nitrogen can put it further. Its conduction edge passes over up to as many empty levels that are spread over fewer than ten atoms.", "run_times": ["r²SCAN and HSE06 on the channel's crystal in our DFT code (8 atoms): 91 s on 16 vCPUs (AMD EPYC).", "melt, quench and vibrations of the glass with PET-MAD, 6 runs (129 atoms): 4,871 to 5,123 s each on 4 vCPUs (AMD EPYC).", "r²SCAN relaxation of the glass in our DFT code, 6 runs (129 atoms): 512 to 1,041 s each on 16 vCPUs (AMD EPYC, Intel Xeon).", "levels of the glass in our DFT code, once with HSE06 and twice with dielectric-dependent PBE0, 6 runs (129 atoms): 366 to 731 s each on 16 vCPUs (AMD EPYC, Intel Xeon).", "melt and quench of the insulator on the channel with PET-MAD, 10 runs (280 atoms): 645 to 3,245 s each on 16 vCPUs (AMD EPYC, Intel Xeon).", "r²SCAN relaxation of the stack in our DFT code, 10 runs (280 atoms): 314 to 651 s each on 16 vCPUs (AMD EPYC, Intel Xeon)."]}